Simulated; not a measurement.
{"fragment": "Cp", "formula": "C5H5", "abbreviations": {"Cp": "cyclopentadienyl, C5H5"}, "face": "Mo(111)", "about": "Part of a network of reactions for the thermal atomic layer deposition of Mo on itself. The slab was cut from the crystal at rev-vdW-DF2's lattice (a = 3.149 Å), and is 9.7 Å thick, with its lowest 50% of atoms held. In rev-vdW-DF2 its surface energy is 8% above that of the lowest face that was tried, (110). In rev-vdW-DF2's tests of this slab with Cl, CO and an adatom, a finer k-mesh than the energies' moved an energy of adsorption by up to 0.03 eV (1.5%), a wider cell (where the site was the same) by 0.010 eV (0.6%), and more held layers by 0.06 eV (3.7%), where the percentages are of those energies' mean size.", "method": "Plane-wave PAW DFT. rev-vdW-DF2 made the structures and vibrations, from starts that learned potentials proposed, and r²SCAN+rVV10, optB88-vdW and RPBE are single points on those structures. optB88-vdW is close kin to rev-vdW-DF2, so their agreement shows little, and RPBE has no dispersion, so it binds large fragments too weakly. A star marks what is adsorbed. Each fragment is alone in its cell on a clean face, where a film that grows is crowded and rough. Energies are electronic, with no zero-point energy unless they say so. The slab is Mo84, with its lowest 42 atoms held, in a cell of 1.20 nm² by 25 Å, with a dipole correction. Its k-mesh is 2×2 shifted for structures and 3×3 shifted for energies, which are extrapolated from a Gaussian smearing of 0.2 eV. Each energy had a search for lower electronic states. rev-vdW-DF2's also tested for a magnet, and the other methods have spin only where it found one. Free molecules and solids were relaxed in rev-vdW-DF2 too, in cells and meshes of their own, and each method has one cutoff for them and the slab. Atoms count as bonded within 1.22 times the sum of their covalent radii plus 0.1 Å, and hollows of different stacking aren't told apart. Wavenumbers are with the slab held still, so by the reduced mass the stretch of a bond to one of its atoms is too low, by up to about half where that atom is much the lighter.", "search": "The learned potential PET-MAD relaxed 112 starts, which were made by docking it at random sites. It then tried 96 changes to the lowest. Another learned potential relaxed 144 more starts. DFT relaxed 5 of the proposed structures.", "known_errors": ["Against 9 binding energies of H, O and small molecules on Ru, Rh and Ir, derived from measurements, the mean absolute error was 0.33 eV (29% of the mean size) in rev-vdW-DF2, 0.49 (43%) in r²SCAN+rVV10, 0.33 (29%) in optB88-vdW and 0.29 (25%) in RPBE. In rev-vdW-DF2, all of them were too strong. RPBE's error is mostly that of NH₃ and two alkanes, which it binds too weakly or not at all. In rev-vdW-DF2, 7 differences between them of over 0.2 eV (0.61 on average) were 25% off, and 100% had the right sign. So rev-vdW-DF2 missed our pass mark (0.2 eV and 25%, with differences under 50% off and 85% right in sign). Trends between faces are barely tested. No measured case had a halogen, a precursor or a large ligand, or was on Mo or a compound.", "A random 75 early fragments were searched again, about three times as hard and from another seed. In rev-vdW-DF2 that found a state over 0.1 eV lower (3% of a mean formation energy) in 6 of them, by at most 0.8 eV. The larger ones among them had had about 50 to 65 starts on PET-MAD, where later ones have 112."], "first_starts_that_became_something_else_on_PET-MAD": {"cyclo[CCHCHCHCH]* + H*": 2}, "formation_energy_eV": {"reaction": "5 CH4(g) → (Cp)* + 7.5 H2(g)", "rev-vdW-DF2": 3.61, "r²SCAN+rVV10": 4.16, "optB88-vdW": 3.61, "RPBE": 5.16, "range": "1.55 eV, 37% of their mean size (0.55 eV without RPBE)", "signs": "agree"}, "in_rev-vdW-DF2": {"bonded": "C to 1 Mo (×5)", "bonds_to_the_slab_Å": {"C1–Mo(s)": [2.38], "C3–Mo(s)": [2.38], "C5–Mo(s)": [2.38], "C7–Mo(s)": [2.37], "C9–Mo(s)": [2.38]}, "own_bonds_Å": {"C1–C3": 1.43, "C3–C5": 1.42, "C5–C7": 1.43, "C1–C9": 1.42, "C7–C9": 1.43}, "bader_charge_e": -0.47, "bader_charges_e": {"C1": -0.14, "C3": -0.14, "C5": -0.12, "C7": -0.15, "C9": -0.13}, "work_function_eV": {"clean": 4.27, "with_it": 4.02}, "d_band_centre_of_the_bonded_atoms_when_clean_eV": -0.09, "largest_move_of_a_slab_atom_Å": 0.21, "wavenumbers_cm-1": "28 77 81 243 296 299 570 572 749 757 765 806 806 846 846 985 987 1036 1040 1100 1233 1341 1342 1399 1401 3098 3111 3122 3131 3134", "poses_and_their_eV_above_it_on_the_structures_mesh": [["C to 1 Mo (×5)", 0.0], ["C to 2 Mo (×2); C to 1 Mo (×3)", 0.36], ["C to 2 Mo (×2); C to 1 Mo (×2)", 0.49], ["C to 2 Mo (×2); C to 3 Mo (×2); H to 1 Mo (×2); C to 1 Mo", 0.63], ["C to 1 Mo (×4); C to 2 Mo", 0.72]], "structure_Å": "C1 0.00 0.00 2.27; H2 -0.33 -1.04 2.33; C3 1.35 0.46 2.27; H4 2.24 -0.17 2.34; C5 1.34 1.88 2.26; H6 2.21 2.53 2.27; C7 -0.02 2.31 2.23; H8 -0.37 3.34 2.29; C9 -0.85 1.14 2.25; H10 -1.94 1.14 2.26; Mo(s) 0.37 1.14 0.21"}, "run_times": ["a search for a fragment's poses with the learned potential PET-MAD (94 atoms): 865 s on 16 vCPUs (Intel Xeon).", "relaxations with a learned potential, and not DFT (94 atoms): 21 s on one shared H100.", "rev-vdW-DF2 relaxation of a slab, 6 runs (84 to 94 atoms): 71 to 335 s each on 16 vCPUs (AMD EPYC, Intel Xeon).", "rev-vdW-DF2 single point on a slab, with a search for lower electronic states, 3 runs (84 to 94 atoms): 55 to 929 s each on 16 vCPUs (AMD EPYC, Intel Xeon).", "r²SCAN+rVV10 single point on a slab, with a search for lower electronic states, 2 runs (84 to 94 atoms): 183 to 314 s each on 16 vCPUs (AMD EPYC).", "optB88-vdW single point on a slab, with a search for lower electronic states, 2 runs (84 to 94 atoms): 81 to 111 s each on 16 vCPUs (AMD EPYC, Intel Xeon).", "RPBE single point on a slab, with a search for lower electronic states, 2 runs (84 to 94 atoms): 88 to 168 s each on 16 vCPUs (AMD EPYC, Intel Xeon).", "rev-vdW-DF2 force constants of an adsorbate by finite differences in the DFT code, 2 runs (94 atoms): 726 to 3,129 s each on 16 vCPUs (AMD EPYC, Intel Xeon)."]}